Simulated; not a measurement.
{"property": "segregation of a dopant, solute or vacancy to a planar fault", "host": "Cu", "host_structure": "fcc", "fault": "extrinsic stacking fault on (1 1 1)", "guest": "Fe on a site of Cu", "series": ["Guests on sites of Cu at the extrinsic stacking fault on (1 1 1) in fcc Cu"], "definition": "A segregation energy is that of the cell with the guest at a site, less that with it at the reference, 12.4 Å from the fault's middle. A negative one means that the fault binds the guest.", "method": "r²SCAN, with plane waves and PAW, in a fixed periodic cell of 156 sites, in which the faults lie 27 Å apart and the guest 8.8 Å from its images. The learned potential PET-MAD, which knows no charge, relaxed 15 starts, with the guest or its neighbours pushed off each site. r²SCAN relaxed every atom, from each ideal site, keeping each start's symmetry. The plane waves faded out smoothly about a cutoff of 510 eV, with Gaussian smearing of 0.2 eV, and energies are taken to zero width. It was relaxed on 4×4×1 k-points, and its energy is on 7×7×2. The DFT code's search for lower electronic states ran on each final structure, on the coarser mesh, and included magnetic ones. PBEsol and RPBE repeated the main sites as single points on r²SCAN's structures, at 390 and 390 eV. The structures were scaled by 0.997 for PBEsol and 1.027 for RPBE, which brings the pure host to that functional's own volume. There is no spin–orbit coupling, and no vibration or temperature. Neighbours are listed out to 3.08 Å, or to 1.22 times the nearest one's distance if that is more.", "known_errors": "No segregation energy has been checked directly. The changes that they imply in an intrinsic fault's energy missed their check against four measured alloys of Cu and Ag, with 5 to 10% of solute: all fell, as measured, but the median error was 75% (8 mJ/m²), and the three of Cu fell too far. Wider or longer cells, or denser k-meshes, moved the energies of ten substitutional solutes in nonmagnetic elemental metals by 0.005 eV (5%) on average, and at most by 0.02. Larger cells weren't tried in compounds. A search with three times the starts and no symmetry changed one of 13 cases drawn at random, none of them an interstitial, by over 0.01 eV. That was Ni in TiN, by 0.06, which can leave its site in several directions. A metal's expansion is an estimate, corrected by the finer mesh's stress and a guessed stiffness, and can differ by 0.05 Å from its relaxed structure's.", "doubts": ["Some of these results are doubtful; see the notes after them."], "segregation_energy_on_the_site_nearest_the_fault's_middle_eV": {"r2SCAN": -0.008, "PBEsol": 0.004, "RPBE": -0.001}, "agreement": "Every method is within 0.01 of zero.", "sites": [{"height_ang": 0.0, "segregation_energy_eV": {"r2SCAN": -0.008, "PBEsol": 0.004, "RPBE": -0.001}, "r2SCAN": {"without_the_guest": {"stacking": "cubic", "neighbours_ang": "12 Cu at 2.529", "bader_charge_e": 0.0}, "neighbours_ang": "6 Cu at 2.534, 6 Cu at 2.542", "move_off_the_site_ang": 0.0, "bader_charge_e": 0.43, "moment_muB": 2.98, "segregation_on_the_coarser_mesh_eV": 0.015}}, {"height_ang": -2.07, "segregation_energy_eV": {"r2SCAN": 0.031, "PBEsol": 0.041, "RPBE": 0.045}, "r2SCAN": {"without_the_guest": {"stacking": "hexagonal", "neighbours_ang": "12 Cu at 2.530", "bader_charge_e": 0.0}, "neighbours_ang": "6 Cu at 2.531, 6 Cu at 2.550", "move_off_the_site_ang": 0.0, "bader_charge_e": 0.43, "moment_muB": 2.97}}, {"height_ang": -4.14, "segregation_energy_eV": {"r2SCAN": -0.005}, "r2SCAN": {"without_the_guest": {"stacking": "cubic", "neighbours_ang": "9 Cu at 2.528, 3 Cu at 2.532", "bader_charge_e": 0.0}, "neighbours_ang": "12 Cu at 2.537", "move_off_the_site_ang": 0.0, "bader_charge_e": 0.43, "moment_muB": 2.97, "segregation_on_the_coarser_mesh_eV": 0.004}}, {"height_ang": -10.33, "segregation_energy_eV": {"r2SCAN": -0.001}, "r2SCAN": {"without_the_guest": {"stacking": "cubic", "neighbours_ang": "12 Cu at 2.528", "bader_charge_e": 0.0}, "neighbours_ang": "12 Cu at 2.537", "move_off_the_site_ang": 0.0, "bader_charge_e": 0.42, "moment_muB": 2.96, "segregation_on_the_coarser_mesh_eV": -0.001}}, {"height_ang": -12.39, "role": "the reference", "stands_at_eV": 0.0, "r2SCAN": {"without_the_guest": {"stacking": "cubic", "neighbours_ang": "12 Cu at 2.528", "bader_charge_e": 0.0}, "neighbours_ang": "12 Cu at 2.537", "move_off_the_site_ang": 0.0, "bader_charge_e": 0.42, "moment_muB": 2.96}}], "change_in_the_fault's_energy_for_each_percent_of_those_sites_mJ_per_m2": {"about": "It's an estimate for dilute guests spread at random, with no segregation. One part sums the energies on the 5 atomic planes of Cu nearest the fault, and is uncertain by about 0.7, from the reference alone. The other is from the fault's own stress, as each per cent changes the lattice by +0.039%, taken as alike along all axes.", "r2SCAN": 1.4, "its_parts": {"from_the_sites": 1.2, "from_the_lattice": 0.1}}, "relaxation_volume_at_the_reference_from_the_cell's_pressure_r2SCAN_ang3": 1.3, "clean_fault_r2SCAN": {"energy_mJ_per_m2": 52.7, "expansion_along_the_normal_ang": 0.01, "volume_for_each_site_ang3": 11.43}, "perfect_crystal_r2SCAN": {"space_group": "Fm-3m (225)", "unstrained_cell_to_which_the_indices_refer": {"a_ang": 3.576, "b_ang": 3.576, "c_ang": 3.576, "alpha": 90.0, "beta": 90.0, "gamma": 90.0}, "bulk_modulus_at_fixed_shape_and_sites_GPa": 162}, "structures_r2SCAN": {"about": "The atoms are those nearest the guest, in Å from it, with z along the fault's normal.", "cell_ang": [[7.585, -4.379, 0.0], [0.0, 8.759, 0.0], [0.0, 0.0, 26.848]], "at_a_height_of_0.0_ang": ["Fe 0.000 0.000 0.000", "Cu 1.267 2.195 0.000", "Cu 2.534 0.000 0.000", "Cu -1.267 -2.195 0.000", "Cu 1.267 -2.195 0.000", "Cu -2.534 0.000 0.000", "Cu -1.267 2.195 0.000", "Cu -1.268 -0.732 -2.078", "Cu 0.000 1.464 -2.078", "Cu -1.268 0.732 2.078", "Cu 1.268 -0.732 -2.078", "Cu 0.000 -1.464 2.078", "Cu 1.268 0.732 2.078", "Cu -2.528 -1.460 2.071", "Cu 2.528 1.460 -2.071", "Cu 2.528 -1.460 2.071", "Cu 0.000 -2.919 -2.071", "Cu 0.000 2.919 2.071", "Cu -2.528 1.460 -2.071", "Cu 0.000 0.000 -4.142", "Cu 0.000 0.000 4.142", "Cu 3.793 2.190 0.000", "Cu 0.000 4.379 0.000", "Cu 3.793 -2.190 0.000", "Cu -1.264 3.651 -2.069", "Cu -2.530 2.921 2.069", "Cu 2.530 -2.921 -2.069", "Cu 1.264 -3.651 2.069"], "at_the_reference": ["Fe 0.000 0.000 0.000", "Cu 1.269 0.733 -2.069", "Cu -1.269 -0.733 2.069", "Cu 1.269 -0.733 2.069", "Cu 0.000 -1.466 -2.069", "Cu 0.000 1.466 2.069", "Cu -1.269 0.733 -2.069", "Cu 1.269 2.198 0.000", "Cu 2.538 0.000 0.000", "Cu -1.269 -2.198 0.000", "Cu 1.269 -2.198 0.000", "Cu -2.538 0.000 0.000", "Cu -1.269 2.198 0.000", "Cu 2.528 1.460 2.066", "Cu -2.528 -1.460 -2.065", "Cu 0.000 -2.919 2.066", "Cu 2.528 -1.460 -2.065", "Cu -2.528 1.460 2.066", "Cu 0.000 2.919 -2.065", "Cu 3.793 2.190 0.000", "Cu 0.000 -4.379 0.000", "Cu -3.793 2.190 0.000", "Cu 1.264 0.730 4.130", "Cu 0.000 -1.459 4.130", "Cu -1.264 0.730 4.130", "Cu -1.264 -0.730 -4.131", "Cu 1.264 -0.730 -4.131", "Cu 0.000 1.459 -4.131", "Cu 2.531 -2.922 2.067", "Cu 1.265 -3.653 -2.067"]}, "notes_on_the_results": {"doubts": ["In r²SCAN the DFT code warned of changed_orbitals and lowered_symmetry."]}, "run_times": ["r²SCAN relaxation of the perfect crystal, in the DFT code (1 atoms): 12 s on 8 vCPUs (AMD EPYC).", "r²SCAN relaxation of a fault, with single points of it and of the perfect crystal, in the DFT code (13 atoms): 270 s on 16 vCPUs (AMD EPYC).", "a search of a guest's sites and forms on the learned potential PET-MAD (156 atoms): 47 s on 16 vCPUs (Intel Xeon).", "r²SCAN runs of the wide cell without a guest, in the DFT code, 2 runs (156 atoms): 172 to 492 s each on 16 vCPUs (AMD EPYC 9755, Intel Xeon).", "r²SCAN relaxation and single point of a guest at one site, in the DFT code, 2 runs (156 atoms): 5,191 to 7,181 s each on 16 vCPUs (Intel Xeon).", "r²SCAN relaxation and single point of a guest at one site, in the DFT code, 3 runs (156 atoms): 2,864 to 4,164 s each on 32 vCPUs (AMD EPYC 9755).", "PBEsol search for the perfect crystal's volume, in the DFT code (1 atoms): 4 s on 8 vCPUs (AMD EPYC).", "PBEsol single points on r²SCAN's structures, in the DFT code, 3 runs (156 atoms): 948 to 3,289 s each on 16 vCPUs (AMD EPYC 9755, Intel Xeon).", "RPBE search for the perfect crystal's volume, in the DFT code (1 atoms): 6 s on 8 vCPUs (AMD EPYC).", "RPBE single points on r²SCAN's structures, in the DFT code, 3 runs (156 atoms): 558 to 4,718 s each on 16 vCPUs (Intel Xeon)."]}